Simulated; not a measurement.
{"material": "amorphous In₆₉Zn₂₁W₁₀ oxide", "family": "amorphous oxide semiconductors", "design": {"base": "In", "second": "Zn", "second_percent": 21, "third": "W", "third_percent": 10, "fourth": null, "fourth_percent": 0}, "nominal_atomic_percent": {"In": 27.11, "O": 60.71, "W": 3.93, "Zn": 8.25}, "method": "One cell of this glass, which learned potentials quenched from the melt and DFT then relaxed. One cell's values scatter about the glass's. Springs kept the hot anions from pairing. So fast a quench leaves more disorder than a real glass has, and the composition may really crystallise or unmix. VASP then calculated the cells in r²SCAN+rVV10 at one k-point, without spin. A cell counts as relaxed if no force is over 0.15 eV/Å. A learned potential proposes how the ions follow a strain or a field, and directions in which it slides are pinned. That can leave one cell's modulus a fifth too high. The moduli are Voigt's averages, an upper bound. Neighbours are counted within 1.32 times the cation's usual distance to its three nearest anions, and their means are over the cations. The mean bond length averages each kind of bond's median. The formation energy is from the elements' crystals and molecules, whose runs had their own cutoff and k-meshes, with no correction. The electrons' responses are plain r²SCAN's. ε∞ is from our DFT code, by perturbation theory on a 3×3×3 mesh, with the cells as VASP had relaxed them. The ions' part of κ is VASP's, with Born charges from a finite field at one k-point. The spectrum is VASP's, of independent electrons on a 3×3×3 mesh, with the empty bands raised by HSE06's shift. Tauc's line is fitted where α is 30,000 to 200,000 per cm, and no gap is given where it ends well below the cells' lowest transitions. The index is at 633 nm, from our DFT code's ε∞, with that spectrum's dispersion.", "check_against_measurements": {"summary": "Against measurements on dense films and bulk glasses of oxides and oxynitrides, this method's mean error, and its root-mean-square error in a change, were: density 1% low and 5% (45 cases); Young's modulus 18% low and 21% (29 cases); index 1% high and 3% (34 cases); dielectric constant κ 3% low and 37% (76 cases); Tauc gap 13% low and 23% (31 cases, and 1 with no value). Over amorphous materials of all sorts, they were 1% high and 2% for 50 bond lengths, and 1% high and 13% for 53 coordination numbers. No formation energy or thermal conductivity was compared. Those cases had ε∞ from VASP's finite field at one k-point, so the index and κ with our DFT code's ε∞ haven't been compared with measurements.", "properties": {"density": {"bar": "met", "least_change_taken_as_resolved": "12%"}, "Young's modulus": {"bar": "missed, with an error in a change of 21% (23% among films), against a bar of 11% and 64% for predicting no change", "least_change_taken_as_resolved": "26%"}, "refractive index": {"bar": "missed, with an error in a change of 4.1% among films, against a bar of 3.5% and 19% for predicting no change", "least_change_taken_as_resolved": "7%"}, "dielectric constant κ": {"bar": "missed, with an error in a change of 37% (45% among films), against a bar of 15% and 90% for predicting no change", "least_change_taken_as_resolved": "57%"}, "mean bond length": {"bar": "missed, with an error in a change of 2.7% among films, against a bar of 2% and 22% for predicting no change", "least_change_taken_as_resolved": "4%"}, "mean coordination number": {"bar": "missed, with an error in a change of 13% (15% among films), against a bar of 10% and 69% for predicting no change", "least_change_taken_as_resolved": "17%"}}}, "atoms_in_the_cell": {"In": 28, "O": 62, "W": 4, "Zn": 8}, "density_g_per_cm3": 6.528, "youngs_modulus_gpa": 74.776, "mean_coordination": 5.275, "mean_bond_length_angstrom": 2.098, "formation_energy_ev_per_atom": -1.797, "static_dielectric_constant": 15.875, "refractive_index": 2.123, "bulk_modulus_gpa": 65.324, "shear_modulus_gpa": 28.558, "electronic_dielectric_constant": 4.261, "hse06_gap_between_levels_at_gamma_ev": 2.545, "failures": [], "structure_from_the_learned_potential": {"cubic_cell_side_angstrom": 11.199, "positions_angstrom": {"In": [[1.312, 5.607, 5.805], [0.831, 6.216, 8.944], [5.313, 5.561, 5.359], [3.973, 0.572, 2.114], [5.655, 7.851, 8.704], [9.673, 2.757, 1.264], [8.706, 8.517, 9.301], [0.231, 9.359, 9.652], [9.908, 2.499, 5.298], [3.154, 9.813, 9.54], [10.331, 0.23, 7.343], [9.058, 5.572, 7.246], [3.9, 8.386, 5.947], [3.01, 6.362, 3.174], [5.888, 9.709, 0.36], [3.95, 5.076, 8.409], [1.557, 2.403, 8.008], [3.722, 6.699, 0.151], [0.375, 8.528, 6.546], [9.386, 10.301, 1.468], [6.487, 9.991, 3.837], [10.666, 7.377, 3.142], [3.68, 2.958, 5.249], [0.353, 0.967, 10.682], [2.245, 3.878, 0.256], [2.095, 0.223, 4.804], [6.748, 2.915, 6.839], [7.972, 0.489, 10.076]], "O": [[1.975, 7.632, 5.589], [6.157, 1.705, 10.064], [4.948, 4.011, 6.862], [7.502, 10.94, 0.731], [6.879, 9.384, 5.766], [9.161, 0.483, 5.56], [9.969, 8.196, 5.092], [10.992, 9.127, 2.203], [8.193, 7.101, 10.994], [9.862, 4.776, 5.414], [7.912, 7.286, 7.782], [5.088, 6.122, 9.775], [2.329, 5.61, 10.165], [10.679, 6.221, 1.185], [5.482, 3.529, 4.395], [7.464, 5.892, 5.432], [9.545, 1.937, 10.454], [0.422, 10.501, 5.641], [3.291, 2.036, 0.537], [4.43, 8.524, 10.607], [8.46, 9.808, 3.243], [8.215, 1.944, 2.513], [6.368, 0.874, 4.239], [3.913, 3.281, 9.575], [0.497, 2.321, 4.275], [3.439, 5.109, 1.51], [8.131, 3.888, 7.975], [1.599, 10.249, 10.974], [2.636, 7.758, 1.677], [3.823, 10.354, 5.304], [1.959, 4.61, 7.596], [5.557, 2.06, 1.947], [10.55, 7.428, 9.948], [0.873, 5.913, 3.703], [8.744, 6.579, 3.163], [0.706, 0.252, 8.721], [4.371, 9.434, 7.856], [5.921, 1.095, 6.934], [4.395, 11.151, 0.006], [10.134, 9.339, 7.867], [9.669, 10.113, 10.53], [6.848, 9.375, 9.613], [7.904, 3.101, 5.013], [10.195, 5.02, 9.461], [7.169, 4.387, 2.901], [8.741, 4.434, 0.399], [5.151, 9.975, 2.33], [4.708, 6.758, 7.086], [0.701, 3.201, 1.531], [3.148, 1.732, 3.688], [2.698, 1.592, 6.483], [10.688, 0.81, 1.419], [1.125, 2.772, 9.985], [11.043, 6.458, 7.126], [3.56, 0.702, 8.893], [10.717, 2.433, 7.317], [3.077, 4.913, 4.843], [2.037, 10.969, 2.622], [1.7, 8.34, 8.567], [8.404, 0.555, 8.12], [4.645, 7.203, 4.258], [9.767, 4.018, 3.059]], "W": [[6.641, 2.379, 3.304], [9.544, 5.936, 11.057], [8.464, 5.014, 3.958], [4.388, 1.647, 10.223]], "Zn": [[8.131, 7.938, 5.853], [7.396, 11.112, 6.565], [9.843, 10.143, 4.554], [0.532, 4.072, 3.262], [1.025, 1.462, 2.539], [1.651, 9.374, 1.606], [4.318, 0.107, 6.969], [9.633, 3.103, 8.93]]}}, "structure_relaxed_by_dft": {"cubic_cell_side_angstrom": 11.161, "positions_angstrom": {"In": [[1.307, 5.572, 5.802], [0.839, 6.215, 8.946], [5.298, 5.525, 5.346], [3.95, 0.569, 2.092], [5.673, 7.811, 8.659], [9.627, 2.752, 1.264], [8.678, 8.5, 9.281], [0.229, 9.363, 9.62], [9.867, 2.494, 5.234], [3.158, 9.774, 9.508], [10.293, 0.245, 7.295], [9.031, 5.569, 7.236], [3.895, 8.345, 5.928], [3.003, 6.335, 3.172], [5.9, 9.644, 0.371], [3.96, 5.044, 8.401], [1.552, 2.383, 7.965], [3.77, 6.657, 0.164], [0.366, 8.498, 6.525], [9.316, 10.286, 1.489], [6.37, 9.93, 3.856], [10.627, 7.344, 3.138], [3.683, 2.929, 5.241], [0.394, 0.995, 10.682], [2.269, 3.854, 0.243], [2.101, 0.197, 4.778], [6.765, 2.866, 6.893], [7.95, 0.492, 10.029]], "O": [[1.973, 7.599, 5.567], [6.152, 1.723, 9.915], [4.949, 3.953, 6.859], [7.458, 10.943, 0.733], [6.803, 9.329, 5.779], [9.118, 0.478, 5.506], [9.927, 8.15, 5.083], [10.93, 9.128, 2.252], [8.155, 7.117, 10.972], [9.823, 4.771, 5.406], [7.86, 7.265, 7.773], [5.14, 6.081, 9.749], [2.355, 5.621, 10.137], [10.658, 6.192, 1.19], [5.437, 3.544, 4.321], [7.435, 5.891, 5.412], [9.526, 1.93, 10.427], [0.428, 10.465, 5.64], [3.186, 1.94, 0.528], [4.433, 8.484, 10.571], [8.349, 9.74, 3.232], [8.181, 1.926, 2.516], [6.268, 0.866, 4.176], [3.906, 3.333, 9.694], [0.526, 2.322, 4.268], [3.462, 5.068, 1.52], [8.118, 3.896, 7.986], [1.622, 10.228, 10.947], [2.61, 7.701, 1.656], [3.85, 10.292, 5.236], [1.977, 4.569, 7.575], [5.531, 2.081, 1.859], [10.527, 7.429, 9.946], [0.879, 5.895, 3.7], [8.701, 6.549, 3.128], [0.688, 0.265, 8.707], [4.359, 9.4, 7.826], [5.883, 1.08, 6.844], [4.46, 11.123, 11.139], [10.079, 9.327, 7.84], [9.625, 10.092, 10.515], [6.827, 9.384, 9.56], [7.852, 3.091, 5.004], [10.167, 5.017, 9.457], [7.148, 4.364, 2.866], [8.672, 4.437, 0.42], [5.093, 9.915, 2.301], [4.687, 6.715, 7.067], [0.689, 3.193, 1.494], [3.153, 1.722, 3.669], [2.695, 1.547, 6.454], [10.647, 0.803, 1.435], [1.106, 2.797, 9.924], [11.014, 6.439, 7.125], [3.544, 0.746, 8.846], [10.687, 2.435, 7.258], [3.072, 4.891, 4.841], [2.029, 10.91, 2.629], [1.692, 8.333, 8.525], [8.367, 0.636, 8.064], [4.653, 7.185, 4.235], [9.747, 3.983, 3.071]], "W": [[6.581, 2.379, 3.262], [9.496, 5.926, 11.034], [8.432, 4.989, 3.948], [4.391, 1.638, 10.191]], "Zn": [[8.083, 7.903, 5.819], [7.371, 11.062, 6.526], [9.777, 10.089, 4.514], [0.555, 4.067, 3.222], [1.037, 1.46, 2.529], [1.635, 9.324, 1.611], [4.294, 0.095, 6.938], [9.638, 3.09, 8.903]]}}, "run_times": ["r²SCAN response to a field in our DFT code, 4 runs (97 to 104 atoms): 32 to 41 s each on one H100."]}